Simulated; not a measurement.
{"formula": "RbAg2VBr6", "space_group": "P1", "property": "band gap", "method": {"name": "HSE06, without phonons or spin–orbit coupling", "program": "dft", "known_error": "In our tests on 44 magnetic insulators of 3d metals, HSE06 missed the measured gap, mostly an edge of absorption, by 0.7 eV on average, and was usually too wide."}, "notes": ["The least direct gap is taken within one spin.", "HSE06 can hold up moments and open a false gap in a compound that is really a metal, as many with one d electron or a mixed valence are.", "Coordinates of k are in the reciprocal axes of the conventional cell.", "The remaining notes are on the crystal's structure and ground state.", "r²SCAN+U+rVV10 can choose the wrong magnetic order, or give one to a crystal that really has none.", "With a U, an order of the d orbitals can distort a crystal far more than it really does."], "caution": "The crystal's structure or ground state is in some doubt; see the notes after the results.", "structure": {"cell": {"a": 7.062, "b": 7.128, "c": 7.681, "alpha": 63.48, "beta": 63.62, "gamma": 60.6}, "sites": [["Rb", "1a", 0, 0, 0], ["Ag", "1a", 0.1844, 0.177, 0.446], ["Ag", "1a", 0.7128, 0.7168, 0.8443], ["V", "1a", 0.5231, 0.5298, 0.4081], ["Br", "1a", 0.1487, 0.7425, 0.6337], ["Br", "1a", 0.3719, 0.5201, 0.172], ["Br", "1a", 0.4702, 0.1437, 0.632], ["Br", "1a", 0.5227, 0.9211, 0.1726], ["Br", "1a", 0.749, 0.4614, 0.636], ["Br", "1a", 0.9195, 0.3824, 0.1722]], "relaxed_in": "r²SCAN+U+rVV10 (U = 1 eV on V)", "starting_structure": "a calculated one from the Alexandria database"}, "values": {"band_gap_eV": 1.7, "gap_type": "indirect", "valence_top_at": "zone-boundary point k = (0.5, 0.5, 0)", "conduction_bottom_at": "zone-boundary point k = (0.5, 0, 0)", "least_direct_gap_eV": 1.83, "least_direct_gap_at": "zone-boundary point k = (0.5, 0, 0.5)", "sizes_of_the_largest_moments_within_atomic_spheres_μB": {"V": 1.85}}, "ground_state": {"method": "r²SCAN+U+rVV10", "program": "dft", "energy_above_hull_meV_per_atom": 70, "band_gap_eV": 0.56, "magnetic_order": "ferromagnetic", "kind_of_order_is_decided_in_this_method": false}, "notes_on_the_results": {"notes": ["Both edges belong to the majority spin.", "The remaining notes are on the crystal's structure and ground state.", "The crystal's relaxation began in space group R3 with 10 atoms in the primitive cell, and didn't keep that symmetry.", "The magnetic order is undecided, since the lowest states are too close to rank with confidence. The spins lie 7.1 Å or more apart and hardly couple, so they would be paramagnetic at all but the lowest temperatures.", "The gap depends on the order: in r²SCAN+U+rVV10 and on the same k-points, another state, with opposed spins and no net moment, has a gap that is 0.07 eV wider."]}, "run_times": {"this_property": ["HSE06 single point with band energies (10 atoms, 3×3×3 k-mesh, bands at 8 k-points, spin-polarised): 76 s on 16 vCPUs (Intel Xeon)."]}}